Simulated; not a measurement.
{"formula": "Sr2Ru7O18", "space_group": "P-1", "property": "refractive index and optical absorption", "method": {"name": "r²SCAN by independent particles, moved to HSE06's gap, without excitons, local fields, phonons or spin–orbit coupling", "program": "dft"}, "notes": ["The remaining notes are on the crystal's structure and ground state.", "r²SCAN can choose the wrong magnetic order, or give one to a crystal that really has none."], "caution": "Some of these results are doubtful; see the notes after them.", "values": {"refractive_index_at_589_nm": null, "onset_of_direct_absorption_at_1_per_μm_eV": null}, "structure": {"cell": {"a": 6.665, "b": 7.048, "c": 7.538, "alpha": 92.39, "beta": 95.24, "gamma": 115.94}, "sites": [["Sr", "2i", 0.3148, 0.6826, 0.1046], ["Ru", "1a", 0, 0, 0], ["Ru", "2i", 0.1702, 0.3813, 0.6955], ["Ru", "2i", 0.2056, 0.8781, 0.6891], ["Ru", "2i", 0.387, 0.2803, 0.3831], ["O", "2i", 0.0637, 0.2723, 0.916], ["O", "2i", 0.0911, 0.7616, 0.4537], ["O", "2i", 0.0917, 0.1295, 0.2508], ["O", "2i", 0.1043, 0.6058, 0.7832], ["O", "2i", 0.2831, 0.1682, 0.6099], ["O", "2i", 0.287, 0.0111, 0.9305], ["O", "2i", 0.32, 0.5159, 0.4769], ["O", "2i", 0.4835, 0.5509, 0.8109], ["O", "2i", 0.4969, 0.0838, 0.3238]], "relaxed_in": "r²SCAN", "starting_structure": "a guess, made by putting other elements into another crystal's structure, and relaxing or resizing it with learned potentials"}, "ground_state": {"method": "r²SCAN", "program": "dft", "energy_above_hull_meV_per_atom": 15, "magnetic_order": "antiferromagnetic", "kind_of_order_is_decided_in_this_method": false}, "notes_on_the_results": {"notes": ["The unshifted direct gap is under 0.15 eV. The dipoles grow as one over that gap, and a shift doesn't shrink them, so the absorption near the edge can be far too high. So none of the figures in these notes is given as a value.", "Optical spectrum by independent particles, in the DFT code with r²SCAN, without excitons, local fields, phonons or spin–orbit coupling. Every transition is moved up by 1.01 eV, which makes the least direct gap 1.15 eV, as in HSE06. The band gap in HSE06 is 1.09 eV, and without phonons nothing is absorbed between the two.", "The transition across r²SCAN's least direct gap is weak: its Kane energy 2|p|²/m is 0.01 eV, as a mean over polarisations. No transition at that point up to 3.0 eV higher has a mean Kane energy of 1 eV. But absorption is strong just above that gap, from transitions at other k-points, so this one doesn't describe the edge, which is given no Kane energy.", "Averaged over polarisations, absorption reaches 1 per μm (10⁴ cm⁻¹) at 1.15 eV, which is 0.07 eV above the band gap of 1.09 eV, and 10 per μm at 1.18 eV. At 589 nm (2.10 eV) it is 34 per μm.", "The polarisations' onsets lie close together: their spread, from where one reaches 1 per μm to where all do, is 0.01 eV.", "Up to 8 eV, the mean ε₂ has peaks of 16 at 1.3 eV, 15 at 2.4 eV, 6.2 at 4.7 eV and 7.0 at 7.5 eV.", "With the ions held, the mean permittivity is 14.56 in the static limit, for a long-wave index of 3.82 and a birefringence of 0.257. At 589 nm the mean refractive index is 3.83 (2.92 at 27° from b, 3.29 at 22° from a and 4.99 at 29° from c), with a birefringence of 2.063. That photon's energy lies above the direct gap, so the index there is the real part of a complex one, and can change fast with the wavelength. The mean index doesn't rise from 656 nm to 486, where it is 3.72 and 3.08, so it has no Abbe number.", "Sunlight (AM1.5G) offers 44.5 mA/cm² above the band gap of 1.09 eV, of which a film 500 nm thick on a mirror, with no reflection at its front, absorbs 42.2 by direct transitions. With only the radiative loss of a perfect absorber with that gap, the film's efficiency would be 30.8%.", "The shift exceeds the gap that it corrects, so the strength of the absorption near the edge is uncertain. In a magnet one shift for all transitions is crude, and those within an ion's own shell, which colour many such crystals, are missing.", "HSE06 can hold up moments and open a false gap in a compound of a 4d or 5d metal that is really a metal, as many ruthenates and molybdates are.", "The remaining notes are on the crystal's structure and ground state.", "The magnetic order is undecided, since the lowest states are too close to rank with confidence.", "Against the structure on which the magnetic orders were first compared, the lowest one's relaxation strains the crystal by up to 1.9% and shifts atoms by up to 0.10 Å.", "Without a U, the gap in r²SCAN of a compound with moments on an open d shell can be several times too narrow.", "The ground state leaves out spin–orbit coupling, which is strong on Ru, and can change or remove the moments, and with them the order and any gap."], "on_the_method": {"known_error": "Our tests don't cover a spectrum that fails its checks."}}, "run_times": {"this_property": ["HSE06 single point with band energies (54 atoms, 12 k-points, bands at 7 k-points, spin-polarised): 2.4 min on 32 vCPUs (AMD EPYC).", "r²SCAN single point with independent-particle optics, 2 runs (54 atoms, 192 k-points, spin-polarised): 8.5 min (1 k-point for the optics, 151 empty bands) and 80 min (234 empty bands) on 32 vCPUs (AMD EPYC).", "Together these used 48 vCPU-hours."]}}